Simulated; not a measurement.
{"formula": "Zn4ZrTiO8", "space_group": "C2/m", "property": "electric field gradients and quadrupole couplings", "method": {"name": "r²SCAN", "program": "dft", "known_error": "In our tests on 74 crystals, 83 quadrupole couplings of various elements lay typically 10% from the measured ones, and within 25% four times in five, though small ones can be far off."}, "notes": ["The gradients are for atoms at rest. Vzz is the tensor's principal value of largest size. A coupling is the size of eQVzz/h, for the isotope's tabulated quadrupole moment Q (Stone, IAEA, INDC(NDS)-0833, 2021). A site's number counts its element's sites in the structure's order.", "The remaining notes are on the crystal's structure and ground state.", "The gap in r²SCAN is typically 20 to 30% too narrow, by our tests."], "caution": "Some of these results are doubtful; see the notes after them.", "structure": {"cell": {"a": 10.614, "b": 5.94, "c": 6.145, "beta": 125.16}, "sites": [["Zn", "4e", 0.25, 0.25, 0], ["Zn", "4i", 0.3607, 0, 0.6056], ["Zr", "2a", 0, 0, 0], ["Ti", "2c", 0, 0, 0.5], ["O", "4i", 0.226, 0, 0.7355], ["O", "4i", 0.2385, 0, 0.2164], ["O", "8j", 0.0028, 0.2282, 0.2642]], "relaxed_in": "r²SCAN", "starting_structure": "a calculated one from the Materials Project"}, "values": {"sites": {"Zn1": {"Vzz_1e21_V_per_m2": 4.97, "asymmetry": 0.46, "Vzz_axis": "at 90° to its shortest bond (to O)", "isotope": "67Zn", "quadrupole_coupling_size_MHz": 14.6, "highest_NQR_line_MHz": 4.23}, "Zn2": {"Vzz_1e21_V_per_m2": -1.68, "asymmetry": 0.85, "Vzz_axis": "along c", "isotope": "67Zn", "quadrupole_coupling_size_MHz": 4.96, "highest_NQR_line_MHz": 1.34}, "Zr": {"Vzz_1e21_V_per_m2": 7.79, "asymmetry": 0.28, "isotope": "91Zr", "quadrupole_coupling_size_MHz": 33.2, "highest_NQR_line_MHz": 9.8}, "Ti": {"Vzz_1e21_V_per_m2": -2.98, "asymmetry": 0.2, "isotope": "49Ti", "quadrupole_coupling_size_MHz": 17.8, "highest_NQR_line_MHz": 3.79}, "O1": {"Vzz_1e21_V_per_m2": 3.62, "asymmetry": 0.09, "isotope": "17O", "quadrupole_coupling_size_MHz": 2.24, "highest_NQR_line_MHz": 0.671}, "O2": {"Vzz_1e21_V_per_m2": -4.62, "asymmetry": 0.87, "isotope": "17O", "quadrupole_coupling_size_MHz": 2.86, "highest_NQR_line_MHz": 0.772}, "O3": {"Vzz_1e21_V_per_m2": 3.82, "asymmetry": 0.54, "isotope": "17O", "quadrupole_coupling_size_MHz": 2.36, "highest_NQR_line_MHz": 0.675}}}, "ground_state": {"method": "r²SCAN", "program": "dft", "energy_above_hull_meV_per_atom": 76, "magnetic_order": "none"}, "notes_on_the_results": {"notes": ["Where the asymmetry is near 1, Vzz's sign and axis say little."]}, "run_times": {"this_property": ["r²SCAN single point with electric field gradients (14 atoms, 240 k-points): 25 s on 4 vCPUs (AMD EPYC)."]}}